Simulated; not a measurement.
{"title": "Selective deposition: binding and first reactions of Mo(CO)₆ [hexacarbonylmolybdenum] on TiN(111), with a full layer of F in the places of the next N", "notation": "A star marks what is bound to the surface. CO is carbonyl.", "series": [{"series": "Selective deposition: Mo(CO)₆ [hexacarbonylmolybdenum] on each surface", "what_changes": "the surface"}, {"series": "Selective deposition: each precursor on TiN(111), with a full layer of F in the places of the next N", "what_changes": "the precursor"}], "method": {"slab": "The slab was cut from the bulk crystal, with 7 atomic layers, of which 4 are Ti. The lowest 3 are held at the bulk's places. A held layer of O covers its back. For this record DFT relaxed all but the 48 held atoms of the slab's 108 (Ti₄₈N₃₆O₁₂F₁₂), in a periodic cell of 10.35 by 10.35 Å at 120° (0.93 nm²) that is 30 Å high.", "dft": "Plane-wave PAW DFT, with a cutoff of 570 eV (around which the plane waves fade out), a 3×3 mesh of k-points shifted from Γ by 0.5 and 0.5 of a step, Gaussian smearing of 0.2 eV and a dipole correction. Each gas is one molecule in a box, at the same cutoff. Structures were converged on r²SCAN+rVV10's own forces, to 0.03 eV/Å unless a doubt says otherwise, by our optimiser, in which a learned potential only chooses the next point. Each energy is then a single point with a search for lower electronic states, magnetic ones included. The values in optB88-vdW, rev-vdW-DF2 and RPBE are such single points on r²SCAN+rVV10's structures, and not those methods' own minima or saddles. RPBE has no dispersion term, so can put a state that dispersion binds, as it does a large adsorbed molecule, far too high.", "search_for_poses": "Poses of the whole molecule were proposed by the learned potential PET-MAD-S 1.6.0 and another learned potential, from 240 starts and by brief heating. DFT relaxed 6 of the lowest. The bound state is the lowest that stayed whole, of those and of the reactions' own starts, and a lower one may exist.", "search_for_reactions": "The sorts of reaction were chosen by rule, from the molecule's groups and the face's sites. Each was searched with the potential PET-MAD (PET-MAD-S 1.6, learned from r²SCAN without spin), with D3(BJ) added, from many docked starts at a few sites of each kind and from the lowest poses, by climbing from half-made bonds and by driving them. DFT followed the likeliest paths of the likeliest sorts, going by their tops and by how firmly their products are held. A product is its own path's, and a lower one may lie at another site. A saddle has a negative curvature in DFT, and was followed down on both sides. No barrier was searched for between the gas, the bound state and a path's own start. A lower path, or another reaction altogether, may exist.", "warnings": "The optimiser's points go through the program's interface for dynamics, which can warn of a trajectory's energy whenever the search jumps to an unrelated structure. A real change of electronic state at a given structure shows against its single point, and is then listed as a doubt.", "states": "All of these are r²SCAN+rVV10's, unless a key names another method. An atom's number is its place in the cell, and a bonded neighbour is any atom within about 1.3 times the sum of the covalent radii, which at a saddle can be a mere contact. Energies count from the surface before the step, with any arriving gas far away. An imaginary wavenumber is from DFT's curvature along a direction that the optimiser's model gave, so its size is a lower limit. Where a molecule has no bound empty level, its LUMO is a state of its box. The dipole is the whole cell's, and is positive where its positive end is on top. Lists of vibrations hold the other atoms still, and so can give a smaller imaginary one. Positions are those of the molecule and the atoms that hold it, with the vacuum along +z."}, "known_errors": ["This method's transition states missed our check against measurements: r²SCAN+rVV10 put 18 of 19, mostly of small molecules on silicon and metals, lower against the gas than experiments do, and was off by 0.38 eV on average (76% of their mean size, or 3.7 decades in a rate at 250 °C), and rev-vdW-DF2 by 0.30 eV (59%). A second check judged r²SCAN+rVV10's mean errors by pass marks that we fixed beforehand. Its measurements are mostly of small molecules, and its desorptions mostly of weakly bound ones, near 200 K. The 55 free-energy barriers to desorption from metals were 22% off, mostly too high, which passes, but is no better than guessing one value for all (rev-vdW-DF2 was 30% off, mostly too low, and misses). Without Au and Ag r²SCAN+rVV10's error is 32%, which would miss. The 31 on bare oxides and graphite were 18% off, which passes (rev-vdW-DF2 was 29% off, and misses). The 20 prefactors of desorption were 1.5 decades off, mostly too high, which only just passes, but is no better than guessing one value for all. The 16 free-energy barriers to a first reaction on metals were 26% off, mostly too low, which misses (rev-vdW-DF2 was 26% off, mostly too low, and misses). The 14 free-energy barriers to a layer's decomposition on metals were 51% off, mostly too high, which misses, and is no better than guessing one value for all (rev-vdW-DF2 was 50% off, and misses). The worst was four times too high, in a perfect layer that left its fragments no free site, and 3 more layers gave no value. The 10 chances that a precursor reacts at a collision were 4.2 decades off, too high in 8, which misses, and is no better than guessing one value for all (rev-vdW-DF2 was 4.0 decades off, too high in 8, and misses). About half of those references are our estimates from the dose that saturates a face, whereas the calculation is for its best site. The 12 chances that H₂ or CH₄ reacts at a collision with a metal were 1.6 decades off, too high in 12, which passes (rev-vdW-DF2 was 1.0 decades off, too high in 10, and passes). The 43 full layers' densities were 27% off, which misses. On metals the outcome was right for 42 of 43 molecules that react on heating, and 18 of 27 that leave whole, which misses. Another 5 of its slowest cases hadn't ended. No rate was checked for a precursor of Mo, Ru or Hf, on a native oxide, or for any precursor on a layer.", "In r²SCAN+rVV10, 39 bound states moved by 0.02 eV on average (1% of the binding), and by 0.2 eV at most. The tops of 34 fastest reactions moved by 0.11 eV (11% of the barrier): four were lower by 0.1 to 0.5 eV, and three were higher, the worst by 0.8 and 1.2 eV. Once a slower reaction's top fell by 0.5 eV, which made it the fastest. Both searches share their potentials and their rules for sites, so they can miss the same path.", "Outside the rates, energies are electronic ones, extrapolated to no smearing, with no zero-point, thermal or entropy terms and no spin–orbit coupling. They hold for this slab and coverage, and the slab's size wasn't varied for this case.", "The face is one ideal slab, without steps, defects or impurities other than any that its description names, and it carries one such molecule in each cell.", "These are calculated steps on ideal slabs, and no forecast of whether or where a film grows, even where the methods agree. A rule that we built on such steps called 22 of 50 published cases of selective deposition rightly (44%), where always saying “no selectivity” gets 25."], "doubts": ["The full, ordered layer is an idealised ending."], "binding": {"value": {"quantity": "adsorption energy, which is negative where it binds. With its sign turned it's the barrier to desorption, if none lies in the way of adsorption", "eV": {"r²SCAN+rVV10": -0.43, "optB88-vdW": -0.5, "rev-vdW-DF2": -0.31, "RPBE": 0.26}, "agreement": "The slab's 3 methods with dispersion agree on the sign, and span 0.19 eV, or 44% of r²SCAN+rVV10's value. RPBE, without dispersion, has the opposite sign to r²SCAN+rVV10."}, "relaxed_poses_above_the_lowest_in_r²SCAN+rVV10_eV": "0.00, 0.00, 0.01, 0.02, 0.02, 0.02. These are the relaxations' own energies, before any search for a lower magnetic state.", "held_by": "no bond or hydrogen bond, going by distances", "shortest_distances_Å": {"its O to the face's F": 2.9}, "states": {"the surface alone": {"bonded_neighbours_Å": {"F93": "Ti84 2.13, Ti80 2.13, Ti81 2.13", "F96": "Ti76 2.13, Ti84 2.13, Ti75 2.13"}, "bader_charges_e": {"F93": -0.79, "F96": -0.79}, "work_function_eV": 4.31, "dipole_e_Å": 0.85}, "the free molecule": {"bonded_neighbours_Å": {"Mo109": "C118 2.05, C110 2.05, C116 2.05, C114 2.05, C112 2.05, C120 2.05", "O111": "C110 1.14", "O117": "C116 1.14"}, "bader_charges_e": {"Mo109": 1.45, "O111": -1.18, "O117": -1.18}, "homo_lumo_gap_eV": {"r²SCAN+rVV10": 3.91}}, "the bound molecule": {"bonded_neighbours_Å": {"F93": "Ti84 2.13, Ti81 2.13, Ti80 2.14", "F96": "Ti75 2.13, Ti84 2.13, Ti76 2.14", "Mo109": "C114 2.05, C118 2.05, C120 2.05, C112 2.06, C110 2.06, C116 2.06", "O111": "C110 1.14", "O117": "C116 1.14"}, "bader_charges_e": {"F93": -0.8, "F96": -0.8, "Mo109": 1.45, "O111": -1.18, "O117": -1.18, "sum over the atoms from the gas": 0.01}, "work_function_eV": 4.31, "dipole_e_Å": 0.85}}, "vibrations": {"method": "r²SCAN+rVV10, harmonic, with imaginary wavenumbers written as negative", "moving_atoms": "C6MoO6", "zero_point_energy_less_the_reactants_eV": 0.01, "wavenumbers_per_cm": [2162, 2064, 2064, 2058, 2031, 2030, 622, 617, 617, 528, 527, 527, 486, 485, 484, 422, 406, 406, 389, 389, 388, 343, 341, 341, 104, 96, 96, 82, 82, 76, 65, 64, 60, 32, 32, 30, 23, 11, 11]}, "positions_Å": "Ti75 -1.72 2.99 14.16; Ti76 -1.72 5.96 14.17; Ti80 -4.33 1.49 14.17; Ti81 -6.89 2.97 14.16; Ti84 -4.32 4.47 14.16; F93 -5.18 3.01 15.43; F96 -2.60 4.47 15.42; Mo109 -4.31 4.47 19.56; C110 -2.88 5.42 18.42; O111 -2.05 5.96 17.85; C112 -5.84 5.25 18.42; O113 -6.72 5.69 17.84; C114 -4.41 6.14 20.75; O115 -4.47 7.06 21.42; C116 -4.22 2.76 18.42; O117 -4.16 1.78 17.85; C118 -2.82 3.73 20.75; O119 -1.99 3.31 21.42; C120 -5.71 3.56 20.75; O121 -6.48 3.05 21.42"}, "reactions": [{"sort": "loss of its CO to the gas", "equation": "Mo(CO)₆ → Mo(CO)₅* + CO", "reacting_bonds": {"where_the_path's_search_began": "at a F atom bonded to three Ti", "bonds_to_form": ["Mo109–F86"], "bonds_to_break": ["Mo109–C112"]}, "outcome": "One saddle was found on the path.", "doubts": ["Some of these results are doubtful; see the notes after them."], "values": [{"quantity": "barrier, from the bound molecule to the highest saddle", "eV": {"r²SCAN+rVV10": 1.59, "optB88-vdW": 1.52, "rev-vdW-DF2": 1.61, "RPBE": 1.72}, "agreement": "The slab's 3 methods with dispersion span 0.09 eV, or 6% of r²SCAN+rVV10's value."}, {"quantity": "energy of the highest saddle, from the reactants apart", "eV": {"r²SCAN+rVV10": 1.16, "optB88-vdW": 1.01, "rev-vdW-DF2": 1.3, "RPBE": 1.98}, "agreement": "The slab's 3 methods with dispersion agree on the sign, and span 0.29 eV, or 25% of r²SCAN+rVV10's value. RPBE, without dispersion, has the same sign as r²SCAN+rVV10."}, {"quantity": "reaction energy with all the products on the surface, from the reactants apart", "eV": {"r²SCAN+rVV10": 0.73, "optB88-vdW": 0.59, "rev-vdW-DF2": 0.93, "RPBE": 1.9}, "agreement": "The slab's 3 methods with dispersion agree on the sign, and span 0.34 eV, or 47% of r²SCAN+rVV10's value. RPBE, without dispersion, has the same sign as r²SCAN+rVV10."}, {"quantity": "reaction energy with the by-product in the gas, from the reactants apart", "eV": {"r²SCAN+rVV10": 0.91, "optB88-vdW": 0.82, "rev-vdW-DF2": 1.09, "RPBE": 1.81}, "agreement": "The slab's 3 methods with dispersion agree on the sign, and span 0.27 eV, or 30% of r²SCAN+rVV10's value. RPBE, without dispersion, has the same sign as r²SCAN+rVV10."}, {"quantity": "desorption energy of the by-product, which includes the surface's relaxation afterwards, with no barrier searched for", "eV": {"r²SCAN+rVV10": 0.18, "optB88-vdW": 0.23, "rev-vdW-DF2": 0.16, "RPBE": -0.09}, "agreement": "The slab's 3 methods with dispersion agree on the sign, and span 0.07 eV, or 39% of r²SCAN+rVV10's value. RPBE, without dispersion, has the opposite sign to r²SCAN+rVV10."}], "states": [{"state": "the path's start", "is": "a minimum", "energy_eV": -0.43, "lengths_Å": {"Mo109–F86": 4.44, "Mo109–C112": 2.06}, "bonded_neighbours_Å": {"F86": "Ti81 2.13, Ti77 2.13, Ti74 2.14", "Mo109": "C118 2.05, C116 2.05, C120 2.05, C110 2.06, C112 2.06, C114 2.06", "C112": "O113 1.14, Mo109 2.06"}, "bader_charges_e": {"F86": -0.8, "Mo109": 1.45, "C112": 0.93, "sum over the atoms from the gas": 0.0}, "work_function_eV": 4.32, "dipole_e_Å": 0.85}, {"state": "the saddle", "is": "a saddle", "energy_eV": 1.16, "lengths_Å": {"Mo109–F86": 3.2, "Mo109–C112": 3.5}, "angles_deg": {"C112–Mo109–F86": 65}, "imaginary_wavenumber_per_cm": 59, "bonded_neighbours_Å": {"F86": "Ti81 2.14, Ti74 2.16, Ti77 2.17", "Mo109": "C118 1.93, C110 2.04, C114 2.04, C120 2.05, C116 2.06", "C112": "O113 1.13"}, "bader_charges_e": {"F86": -0.81, "Mo109": 1.39, "C112": 1.19}, "work_function_eV": 5.16, "dipole_e_Å": 0.41}, {"state": "the path's end", "is": "a minimum", "energy_eV": 0.73, "lengths_Å": {"Mo109–F86": 2.44, "Mo109–C112": 4.79}, "bonded_neighbours_Å": {"F86": "Ti81 2.17, Ti74 2.18, Ti77 2.18, Mo109 2.44", "Mo109": "C118 1.94, C110 2.04, C114 2.05, C116 2.05, C120 2.05, F86 2.44", "C112": "O113 1.13"}, "bader_charges_e": {"F86": -0.83, "Mo109": 1.41, "C112": 1.21}, "work_function_eV": 5.44, "dipole_e_Å": 0.27}, {"state": "the surface after the step", "is": "a minimum", "lengths_Å": {"Mo109–F86": 2.44}, "bonded_neighbours_Å": {"F86": "Ti81 2.17, Ti74 2.18, Ti77 2.18, Mo109 2.44", "Mo109": "C118 1.94, C120 2.05, C110 2.05, C114 2.05, C116 2.05, F86 2.44"}, "bader_charges_e": {"F86": -0.83, "Mo109": 1.4}, "work_function_eV": 5.49, "dipole_e_Å": 0.24}, {"state": "the leaving gas", "is": "a molecule of CO", "bonded_neighbours_Å": {"C112": "O113 1.13"}, "bader_charges_e": {"C112": 1.21}, "homo_lumo_gap_eV": {"r²SCAN+rVV10": 7.82}}], "vibrations_at_its_top": {"method": "r²SCAN+rVV10, harmonic, with imaginary wavenumbers written as negative", "moving_atoms": "C6MoO6", "zero_point_energy_less_the_reactants_eV": -0.04, "wavenumbers_per_cm": [2183, 2131, 2047, 2012, 2006, 2000, 639, 605, 603, 562, 553, 538, 502, 487, 420, 411, 388, 384, 373, 359, 344, 227, 113, 107, 102, 86, 81, 76, 68, 67, 52, 48, 42, 34, 24, 20, 18, 12, -64]}, "positions_Å": {"the saddle": "Ti74 0.90 1.49 14.18; Ti77 3.41 0.01 14.17; Ti81 3.43 2.97 14.17; F86 2.60 1.52 15.51; Mo109 3.16 2.12 18.60; C110 4.98 1.44 18.00; O111 6.07 1.13 17.81; C112 -0.11 1.14 17.83; O113 -0.94 0.66 18.42; C114 3.78 4.00 18.11; O115 4.17 5.06 17.92; C116 2.60 0.22 19.14; O117 2.33 -0.84 19.48; C118 4.00 2.34 20.32; O119 4.50 2.48 21.35; C120 1.50 2.97 19.45; O121 0.65 3.49 20.02", "the surface after the step": "Ti74 0.87 1.48 14.16; Ti77 3.43 0.01 14.16; Ti81 3.45 2.97 14.16; F86 2.59 1.50 15.51; Mo109 2.59 1.52 17.96; C110 4.47 0.72 18.08; O111 5.52 0.30 18.26; C114 3.44 3.38 18.00; O115 3.92 4.42 18.09; C116 1.74 -0.34 18.00; O117 1.25 -1.38 18.08; C118 2.59 1.52 19.90; O119 2.59 1.52 21.05; C120 0.72 2.35 18.09; O121 -0.31 2.80 18.28"}, "notes_on_the_results": {"doubts": ["At the saddle none of the step's own bonds is clearly forming or breaking: each is either well beyond a bond's length or little changed by the unstable mode, in which C112 moves most. So it's either a very loose saddle or that of another motion on the way, such as a group's turning. Values that rest on it are this path's, and a better path may lie lower."]}}], "rates": {"about": "Rates are by transition-state theory, from each named method's energies on r²SCAN+rVV10's structures, with a value for each temperature. The spread is the range of the methods' logarithms. rev-vdW-DF2 and optB88-vdW are close kin, so their agreement shows little. Gases are ideal, with their translation, rigid rotation, symmetry number and spin. Calculated vibrations are r²SCAN+rVV10's harmonic ones, of the whole molecule and of the surface's light atoms that it engages. A small imaginary one counts as real, and any under 50 cm⁻¹ is raised to that. Every site is taken to cover 0.2 nm², to match the calculated one, to ignore its neighbours and to trap each molecule that strikes it while it's empty. Desorption follows from that by detailed balance. “At once” marks a constant over kT/h, about 10¹³ s⁻¹, where this theory fails and no spread is given. A reaction's rate is how fast an unreacted site is converted for good, if that were its only reaction. A product can fall back until its by-product leaves, or until a further step uses it up, which is assumed to take a second. Only the time that a site spends unreacted is counted, so a rate can exceed that step's. The rate includes the wait for a molecule, so it can't exceed the collisions, and methods that all reach that limit may still differ on the barrier. Tunnelling, other conformers and a weakly bound molecule's free gliding are left out, so the spread isn't the whole error. These are single steps on an ideal face, and not rates of growth.", "celsius": [150, 250, 350, 450], "gas_pressure_Pa": 10, "log10_collisions_with_a_site_per_second": [4.2, 4.2, 4.1, 4.1], "the_whole_molecule": {"vibrations": "calculated", "entropy_of_adsorption_J_per_mol_K_at_250_C_and_1_bar": -168, "desorption": {"log10_rate_constant_per_second": {"r²SCAN+rVV10": [12.9, "at once", "at once", "at once"], "rev-vdW-DF2": ["at once", "at once", "at once", "at once"], "optB88-vdW": [12.0, 12.9, "at once", "at once"]}}, "log10_share_of_sites_taken_if_it_did_not_react": {"r²SCAN+rVV10": [-8.7, -9.5, -10.0, -10.3], "rev-vdW-DF2": [-10.2, -10.7, -11.0, -11.2], "optB88-vdW": [-7.8, -8.8, -9.4, -9.9], "spread": [2.4, 1.9, 1.6, 1.3]}}, "reactions": [{"equation": "Mo(CO)₆ → Mo(CO)₅* + CO", "vibrations": "calculated", "over_its_transition_state_from_the_bound_molecule": {"log10_prefactor_per_second_at_250_C": 14.0, "arrhenius_activation_energy_eV_at_250_C": {"r²SCAN+rVV10": 1.58, "rev-vdW-DF2": 1.6, "optB88-vdW": 1.5}, "log10_rate_constant_per_second": {"r²SCAN+rVV10": [-4.8, -1.2, 1.3, 3.0], "rev-vdW-DF2": [-5.0, -1.4, 1.1, 2.9], "optB88-vdW": [-3.9, -0.5, 1.9, 3.6], "spread": [1.1, 0.9, 0.8, 0.7]}}, "log10_reverse_rate_constant_per_second": {"r²SCAN+rVV10": [7.1, 8.1, 8.8, 9.2], "rev-vdW-DF2": [7.8, 8.6, 9.2, 9.6], "optB88-vdW": [7.2, 8.2, 8.8, 9.3], "spread": [0.7, 0.5, 0.4, 0.4]}, "desorption_of_its_by_product": {"log10_prefactor_per_second_at_250_C": 13.9, "arrhenius_activation_energy_eV_at_250_C": {"r²SCAN+rVV10": 0.09, "optB88-vdW": 0.14}, "log10_rate_constant_per_second": {"r²SCAN+rVV10": [12.8, 13.0, "at once", "at once"], "rev-vdW-DF2": ["at once", "at once", "at once", "at once"], "optB88-vdW": [12.2, 12.5, 12.7, 12.9]}}, "log10_chance_that_a_colliding_molecule_reacts_before_it_leaves": {"r²SCAN+rVV10": [-17.6, -14.8, -12.8, -11.4], "rev-vdW-DF2": [-19.4, -16.2, -14.0, -12.4], "optB88-vdW": [-15.9, -13.4, -11.7, -10.4], "spread": [3.5, 2.8, 2.3, 2.0]}, "log10_rate_per_site_per_second": {"r²SCAN+rVV10": [-13.5, -10.7, -8.7, -7.3], "rev-vdW-DF2": [-15.2, -12.0, -9.9, -8.3], "optB88-vdW": [-11.7, -9.2, -7.5, -6.3], "spread": [3.5, 2.8, 2.4, 2.0]}}]}, "run_times": ["placing of the adsorbate's starts, by geometry alone: 3 s on 4 vCPUs (AMD EPYC).", "relaxations with a learned potential, and not DFT, 2 runs (121 atoms): 2 to 47 s each on one shared H100.", "anneals by molecular dynamics, and relaxations with a learned potential, and not DFT, 2 runs (119 to 121 atoms): 59 to 61 s each on one shared H100.", "search for poses with the learned potential PET-MAD-S 1.6.0 and D3 (121 atoms): 1,811 s on 16 vCPUs (AMD EPYC).", "r²SCAN+rVV10 relaxation, with the learned potential PET-MAD choosing the steps, 11 runs (108 to 121 atoms): 149 to 1,801 s each on 16 vCPUs (AMD EPYC, Intel Xeon).", "r²SCAN+rVV10 single point, with a search for lower electronic states, 9 runs (108 to 121 atoms): 685 to 1,885 s each on 16 vCPUs (AMD EPYC, Intel Xeon).", "r²SCAN+rVV10 relaxation of a molecule in the DFT code, with the learned potential PET-MAD choosing the steps, 2 runs (2 to 13 atoms): 33 to 93 s each on 8 vCPUs (AMD EPYC, Intel Xeon).", "r²SCAN+rVV10 single point of a molecule in the DFT code, with a search for lower electronic states, 2 runs (2 to 13 atoms): 46 to 57 s each on 8 vCPUs (AMD EPYC, Intel Xeon).", "search for the step's paths with the learned potential PET-MAD and D3(BJ) (121 atoms): 4,392 s on 16 vCPUs (AMD EPYC).", "r²SCAN+rVV10 search for saddles and their ends in the DFT code, with the learned potential PET-MAD choosing the steps (121 atoms): 5,105 s on 32 vCPUs (AMD EPYC).", "rev-vdW-DF2 single point of a molecule in the DFT code, with a search for lower electronic states, 2 runs (2 to 13 atoms): 28 to 33 s each on 8 vCPUs (AMD EPYC, Intel Xeon).", "optB88-vdW single point of a molecule in the DFT code, with a search for lower electronic states, 2 runs (2 to 13 atoms): 29 to 30 s each on 8 vCPUs (AMD EPYC, Intel Xeon).", "RPBE single point of a molecule in the DFT code, with a search for lower electronic states, 2 runs (2 to 13 atoms): 14 to 53 s each on 8 vCPUs (Intel Xeon).", "rev-vdW-DF2 single point, with a search for lower electronic states, 2 runs (108 to 121 atoms): 376 to 1,231 s each on 16 vCPUs (AMD EPYC, Intel Xeon).", "optB88-vdW single point, with a search for lower electronic states, 2 runs (108 to 121 atoms): 308 to 1,233 s each on 16 vCPUs (AMD EPYC, Intel Xeon).", "RPBE single point, with a search for lower electronic states, 2 runs (108 to 121 atoms): 426 to 1,446 s each on 16 vCPUs (Intel Xeon).", "rev-vdW-DF2 single points on 4 structures in the DFT code, with a search for lower electronic states (121 atoms): 1,687 s on 16 vCPUs (AMD EPYC).", "optB88-vdW single points on 4 structures in the DFT code, with a search for lower electronic states (121 atoms): 1,831 s on 16 vCPUs (AMD EPYC).", "RPBE single points on 4 structures in the DFT code, with a search for lower electronic states (121 atoms): 3,020 s on 16 vCPUs (Intel Xeon).", "r²SCAN+rVV10 force constants by finite differences in the DFT code, 5 runs (108 to 121 atoms): 1,214 to 17,431 s each on 16 vCPUs (AMD EPYC, Intel Xeon).", "r²SCAN+rVV10 force constants by finite differences in the DFT code, 2 runs (2 to 13 atoms): 39 to 405 s each on 8 vCPUs (AMD EPYC)."]}